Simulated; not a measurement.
{"formula": "WB2", "space_group": "P6_3/mmc", "property": "the elastic constants, and the bulk, shear and Young's moduli", "method": {"name": "small strains, starting from the crystal as relaxed in r²SCAN", "program": "our DFT code", "run_in": "r²SCAN", "as_run": ["Our DFT code strained the relaxed crystal, in r²SCAN."], "in_general": "The cell is strained slightly along each independent direction, its atoms are relaxed, and the elastic constants are read from the stresses, in the ground state's own method and magnetic order. The moduli are Hill's means for a dense polycrystal at 0 K. They say how a perfect crystal gives at first, and nothing of when it yields or breaks. Our DFT code, VASP or ABINIT gives the forces and stresses, and our own scripts fit the constants to them. Outside our DFT code they also relax the atoms, and they correct VASP's stress for its cutoff.", "caveats": ["This compound was long called W₂B₅, but is now known to be W₂B₄."]}, "notes": ["Our DFT code strained the relaxed crystal, in r²SCAN."], "values": {"bulk_modulus_in_GPa": 337, "shear_modulus_in_GPa": 239, "Young's_modulus_in_GPa": 580}, "structure": {"cell": {"a": 3.01, "c": 13.971}, "sites": [["W", "4f", "1/3", "2/3", 0.6354], ["B", "2b", 0, 0, 0.25], ["B", "2c", "1/3", "2/3", 0.25], ["B", "4f", "1/3", "2/3", 0.0232]], "relaxed_in": "r²SCAN", "starting_structure": "a calculated one from the Materials Project"}, "notes_on_the_results": {"notes": ["Elastic constants in GPa (atoms relaxed under strains of about 2%, x along a and y in the plane of a and b): C₁₁ = 624, C₁₂ = 148, C₁₃ = 197, C₃₃ = 716, C₄₄ = 242.", "A polycrystal, by Hill's mean: bulk modulus 337 GPa, shear modulus 239 GPa, Young's modulus 580 GPa, Poisson's ratio 0.21."]}, "run_times": {"this_calculation": ["Our DFT code, r²SCAN relaxation in a fixed cell for the elastic constants, 4 runs (12 atoms, 2,420 k-points, 4 steps): 11 to 53 s each on 16 vCPUs, summing to 2.2 min."]}}